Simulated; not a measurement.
{"formula": "Cs3Pr2HoSe6", "space_group": "C2/m", "property": "relaxed structure and formation energy", "method": {"name": "r²SCAN+rVV10", "program": "our DFT code"}, "notes": ["A learned potential took the relaxation's first steps, and DFT finished it. No distortion of lower symmetry was looked for, except any that an order of spins or orbitals brings, so the crystal may be unstable against one.", "The hull is built from a list of measured and predicted phases of these elements, in the same method. Most of those were relaxed by a learned potential and then loosely by DFT, which in a few left the potential's cell as it was.", "A label such as Cs1 counts that element's sites, in the structure's order.", "The formation energy is relative to bcc Cs, double hcp Pr, hcp Ho (taken without spin, though weak 5d moments would lower that metal by about 20 meV per atom in r²SCAN with 4f frozen) and trigonal Se.", "Our list of phases has no other structure of this formula, so none was compared.", "Pr and Ho are calculated as trivalent, with their 4f electrons held in the core, so those moments and levels are left out. Their PAW files are pslibrary's, regenerated with an added f projector that was set by agreement with VASP.", "Holding 4f in the core leaves false steps in formation energy from one lanthanide to the next. The energy above the hull mostly cancels these steps. A frozen 4f shell overstates the lanthanides' contraction. In our r²SCAN tests against measured cells, insulators' volumes were typically 2% too large with Pr or Nd and 1 to 2% too small with Dy to Tm, against 0.5% too large with Y, La or Lu.", "The gap in r²SCAN+rVV10 is usually too narrow, but the 4f levels that are left out, above all Pr's and Tb's, can really lie inside a wide gap, and make the real one narrower still."], "values": {"formation_energy_eV_per_atom": -2.023, "energy_above_hull_meV_per_atom": 7, "band_gap_eV": 2.09, "gap_is_direct": false, "least_direct_gap_eV": 2.43, "density_g_per_cm3": 5.42, "volume_Å3_per_atom": 33.66, "magnetic_order_without_4f_moments": "none", "dimensions_of_bonding": 3, "is_polar": false, "nearest_neighbours_Å": {"Ho–Se": 2.88, "Pr–Se": 2.99, "Cs–Se": 3.56}, "neighbours": {"Cs1": "6 Se (4 at 3.56 and 2 at 3.64 Å)", "Cs2": "6 Se (2 at 3.56, 2 at 3.57 and 2 at 3.63 Å)", "Pr": "6 Se (2 at 2.99 and 4 at 3.00 Å) [PrSe₆ octahedron, angles 83 to 94°]", "Ho": "6 Se (4 at 2.88 and 2 at 2.89 Å) [HoSe₆ octahedron]", "Se1": "1 Ho at 2.89 Å, 2 Pr at 3.00 Å and 3 Cs (2 at 3.57 and 1 at 3.64 Å)", "Se2": "1 Ho at 2.88 Å, 2 Pr at 2.99 and 3.00 Å and 3 Cs (2 at 3.56 and 1 at 3.63 Å)"}, "lowest_mixture_of_other_formulas": [{"formula": "CsPrSe2", "space_group": "P6_3/mmc", "share_of_atoms": 0.667, "formation_energy_eV_per_atom": -2.025, "structure_is_by_analogy": true}, {"formula": "CsHoSe2", "space_group": "P6_3/mmc", "share_of_atoms": 0.333, "formation_energy_eV_per_atom": -2.042, "structure_is_by_analogy": true}], "energy_above_that_mixture_meV_per_atom": 7}, "structure": {"cell": {"a": 7.48, "b": 12.955, "c": 8.702, "beta": 106.66}, "sites": [["Cs", "2a", 0, 0, 0], ["Cs", "4g", 0, 0.3305, 0], ["Pr", "4h", 0, 0.1664, 0.5], ["Ho", "2d", 0, 0.5, 0.5], ["Se", "4i", 0.2422, 0, 0.6917], ["Se", "8j", 0.2244, 0.3391, 0.6905]], "relaxed_in": "r²SCAN+rVV10", "before_relaxation": {"source": "a calculated one from the Alexandria database", "space_group": "C2/m", "cell": {"a": 7.576, "b": 13.122, "c": 8.776, "beta": 106.73}, "sites": [["Cs", "2a", 0, 0, 0], ["Cs", "4g", 0, 0.3312, 0], ["Pr", "4h", 0, 0.1665, 0.5], ["Ho", "2d", 0, 0.5, 0.5], ["Se", "4i", 0.2406, 0, 0.6899], ["Se", "8j", 0.2244, 0.3386, 0.6889]]}}, "notes_on_the_results": {"notes": ["Through its 6 Se, Pr shares edges with 3 Pr and 3 Ho. Through its 6 Se, Ho shares edges with 6 Pr. That count leaves out Cs.", "No moments survive from a start with parallel spins.", "The band gap is indirect, from Γ to the zone-boundary point k = (0, 1, 0). The least direct gap lies at a point near k = (0.49, 0.35, −0.49). Here k is in the reciprocal axes of the conventional cell."], "on_the_method": {"known_error": "On compounds with a large volume per atom in our tests, it missed measured formation enthalpies by 0.06 eV per atom and volumes by 1.7% on average. Its competing phases and elements may have used any of our builds. Put on one zero, their energies agreed within 0.13 meV per atom in nine of ten, but about one magnetic run in fifty ended in another state."}}, "run_times": {"relaxation_and_ground_state": ["The learned potential PET-OMat, first guess at the structure, which DFT may not use (12 atoms): 7 s on 4 vCPUs (AMD EPYC).", "Our DFT code, r²SCAN+rVV10 single point (12 atoms, 3×3×3 k-mesh, spin-polarised): 22 s on 4 vCPUs (Intel Xeon).", "Our DFT code, r²SCAN+rVV10 single point (12 atoms, 100 k-points): 13 s on 16 vCPUs (Intel Xeon).", "Our DFT code, r²SCAN+rVV10 relaxation (12 atoms, 3×3×3 k-mesh, 4 steps): 10 s on 16 vCPUs (Intel Xeon).", "Our DFT code, r²SCAN+rVV10 single point with band energies, 3 runs (12 atoms, 3×3×3 k-mesh): from 21 s (bands at 77 k-points) to 25 s (bands at 36 k-points) on 16 vCPUs (Intel Xeon), summing to 67 s.", "Together these used 26 vCPU-minutes."]}}